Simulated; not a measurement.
{"formula": "VSb2O5", "space_group": "Pnma", "property": "a calculation that gave no result", "of": {"calculation": "magnetocrystalline anisotropy", "settings": {"functional": "r2SCAN", "self-consistent": false}}, "method": {"name": "magnetocrystalline anisotropy, for the crystal as relaxed in r²SCAN+U (U = 1 eV on V)", "program": "dft"}, "notes": ["The remaining notes are on the crystal's structure and ground state.", "r²SCAN+U can choose the wrong magnetic order, or give one to a crystal that really has none.", "A U can give moments to a compound with one d electron that really has none, as it does the metal SrVO₃, and VO₂, whose ions really pair."], "structure": {"cell": {"a": 5.511, "b": 17.935, "c": 4.875}, "sites": [["V", "4c", 0.1723, 0.25, 0.1208], ["Sb", "8d", 0.1777, 0.5891, 0.9678], ["O", "4c", 0.1586, 0.25, 0.7936], ["O", "8d", 0.0763, 0.6787, 0.7426], ["O", "8d", 0.1342, 0.0439, 0.1604]], "relaxed_in": "r²SCAN+U (U = 1 eV on V)", "starting_structure": "a measured one from the Crystallography Open Database"}, "ground_state": {"method": "r²SCAN+U", "program": "dft", "energy_above_hull_meV_per_atom": 15, "magnetic_order": "antiferromagnetic"}, "notes_on_the_results": {"notes": ["The anisotropy is not settled, since second variation couldn't be solved, and self-consistent runs alone aren't made for an order of so low a symmetry. The finest k-mesh has 12 points, with a smearing of 0.05 eV."]}, "run_times": {"this_calculation": ["r²SCAN single point with force-theorem magnetic anisotropy, stopped by an error (64 atoms, 12 k-points, spin-polarised): 2.8 min on 16 vCPUs (AMD EPYC).", "r²SCAN single point (64 atoms, 12 k-points, spin-polarised): 67 s on 16 vCPUs (AMD EPYC).", "pymatgen, Ewald sums of magnetic dipoles: 2 s on 4 vCPUs (AMD EPYC).", "Together these used 63 vCPU-minutes."]}}